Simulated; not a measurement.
{"formula": "Bi2S3", "space_group": "Pnma", "property": "how the gap and the moments change with volume and pressure", "method": {"name": "a calculation under pressure, starting from the crystal as relaxed in BLYP", "program": "our DFT code", "run_in": "BLYP", "as_run": ["Our DFT code calculated the response to pressure, in BLYP."], "in_general": "The crystal is held at 2% less and more volume, or 1% if its gap is narrow, with its shape and atoms relaxed, in the ground state's own method and magnetic order. The gap is that method's own, and not a hybrid's. No slope counts where the two sides differ widely, as when another band edge or spin state takes over. Our DFT code or VASP gives each cell's forces, stress, moments and levels. Our DFT code relaxes the atoms, and our own scripts do so for VASP, whose stress they correct for its cutoff. They also choose the cells and take differences."}, "notes": ["Our DFT code calculated the response to pressure, in BLYP.", "These calculations were built for searches that have targets. A number that is said to meet or count for no target, or not to be judged, is one that we don't rely on."], "caution": "Some of these results are doubtful; see the notes after them.", "values": {"gap's_slope_with_the_logarithm_of_the_volume_in_eV": -0.13, "gap's_slope_with_pressure_in_meV_per_GPa": null, "least_direct_gap's_slope_with_the_logarithm_of_the_volume_in_eV": 0.37, "growth_of_the_moments_for_1%_more_volume_in_%": null, "bulk_modulus_under_hydrostatic_pressure_in_GPa": null}, "structure": {"cell": {"a": 14.11, "b": 4.114, "c": 11.286}, "sites": [["Bi", "4c", 0.0355, 0.25, 0.1621], ["Bi", "4c", 0.3722, 0.25, 0.9641], ["S", "4c", 0.0391, 0.25, 0.6349], ["S", "4c", 0.187, 0.25, 0.3158], ["S", "4c", 0.385, 0.25, 0.542]], "relaxed_in": "BLYP", "starting_structure": "a measured one from the Crystallography Open Database"}, "notes_on_the_results": {"notes": ["Under pressure: with 2% less and more volume (steps of 0.02 in ln V), and the shape and atoms relaxed, the pressure changes by +0.05 and −0.03 GPa, which is a bulk modulus of 2.0 GPa. Each 1% of volume changes a by 1.14%, b by 0.04% and c by −0.18%. Since layers, chains and molecules are too easily squeezed without dispersion forces, that modulus can't be trusted, and nor can a slope per GPa, so neither counts for a target.", "The BLYP gap changes by +6 meV when squeezed and by 0 meV when stretched, so dE/d ln V is −0.13 eV and dE/dP is 66.6 meV per GPa.", "The least direct gap changes by −5 meV when squeezed and by +9 meV when stretched, so its dE/d ln V is 0.37 eV and its dE/dP is −187.4 meV per GPa."], "on_the_method": {"caveats": ["Its layers, chains or molecules are all but unbound in this functional, so its volume probably depends on where the relaxation stopped."]}}, "run_times": {"this_calculation": ["Our DFT code, BLYP relaxation in a fixed cell, 6 runs (20 atoms, 56 k-points): from 23 s (3 steps) to 1.7 min (6 steps) on 16 vCPUs (Intel Xeon), summing to 4.8 min.", "Our DFT code, BLYP single point with band energies, 3 runs (20 atoms): from 12 s (20 k-points, bands at 27 k-points) to 36 s (20 k-points, bands at 53 k-points) on 16 vCPUs (Intel Xeon), summing to 81 s.", "Together these used 98 vCPU-minutes."]}}